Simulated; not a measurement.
{"series": "the step X–Y + H₂ → X–H + H–Y (X and Y are the bond's own atoms), at the bonds of one interface in a stack of amorphous HfO₂ on amorphous SiO₂, at interface 1, amorphous HfO₂ under amorphous SiO₂", "what_changes": "the bond", "about": "These values are gathered from the members' own records, and the series may have further members that aren't given here. A pair of members is compared in the methods that have both. The methods disagree on it if two put it in opposite orders, each by more than any stated margin, and it's otherwise too close to tell if one is within that margin. Signs are counted likewise. A percentage is null where the mean size is within the margin. Agreement between methods doesn't show that they're right.", "quantities": [{"quantity": "the barrier from the start, in eV", "methods_and_checks": ["Plane-wave PAW DFT, with waves that fade out about a cutoff of 510 eV and end at 561, the one k-point (¼, ¼, ¼) and 0.01 eV of Gaussian smearing. A learned potential proposed each route, and r²SCAN and HSE06 each relaxed its ends and its elastic band, unless a member's note says otherwise. The other hybrids are single points on HSE06's path, and the other functionals on r²SCAN's. Each member has its own lowest route, so the partner atoms can differ, as well as what the series changes. A route has a start and an end. Each is this route's own local minimum, with the reactants or the products side by side, and their lowest form can lie well under it. Against 10 measured activation energies of H₂'s reaction with dangling bonds and of the H's loss, with zero-point terms, HSE06 was 0.35 eV off on average (16% of their size). That missed our marks, but beat predicting no change between like cases. The others' mean misses were: HISS 0.36 eV (17%), r²SCAN 0.39 eV (18%). At the Si and Ge of a channel, its barriers counted from H₂ in the gas were on average 0.33 eV too low (21%), and its energies to free an H atom 0.48 eV too high (18%). Some of the measured barriers count from H₂ dissolved in the oxide, which could move that first error by 0.1 eV (6%) either way. Those are all in Si, SiGe, SiC or SiO₂, and no other material's, passivant's or step's energy was checked."], "members": [{"member": "one of the stack's own Hf–O bonds, at Hf6–O191, 2.1 Å into the amorphous HfO₂ from interface 1, amorphous HfO₂ under amorphous SiO₂", "HSE06": 1.87, "HISS": 1.99, "r²SCAN": 1.93, "r²SCAN+rVV10": 1.92, "RPBE": 1.84}, {"member": "one of the stack's own Si–O bonds, at Si134–O83, 1.3 Å into the amorphous SiO₂ from interface 1, amorphous HfO₂ under amorphous SiO₂", "note": "In r²SCAN another route's end, with the products placed otherwise, lies 1.14 eV under this one's, so the barrier from there is that much higher.", "HSE06": 3.99, "HISS": 4.16, "r²SCAN": 3.96, "r²SCAN+rVV10": 3.93, "RPBE": 3.86}], "agreement": {"margin": 0.05, "all methods": {"on_each_member's_sign": {"agree": 2, "disagree": 0}, "on_each_pair's_order": {"agree": 1, "disagree": 0}}, "HISS against HSE06": {"on_each_member's_sign": {"agree": 2, "disagree": 0}, "on_each_pair's_order": {"agree": 1, "disagree": 0}, "mean_difference": 0.145, "mean_absolute_difference_as_percent_of_the_mean_size": 4.9, "mean_absolute_difference_in_changes_between_members_as_percent_of_their_mean_size": 2.4}, "r²SCAN against HSE06": {"on_each_member's_sign": {"agree": 2, "disagree": 0}, "on_each_pair's_order": {"agree": 1, "disagree": 0}, "mean_difference": 0.015, "mean_absolute_difference_as_percent_of_the_mean_size": 1.5, "mean_absolute_difference_in_changes_between_members_as_percent_of_their_mean_size": 4.2}, "r²SCAN+rVV10 against HSE06": {"on_each_member's_sign": {"agree": 2, "disagree": 0}, "on_each_pair's_order": {"agree": 1, "disagree": 0}, "mean_difference": -0.005, "mean_absolute_difference_as_percent_of_the_mean_size": 1.9, "mean_absolute_difference_in_changes_between_members_as_percent_of_their_mean_size": 5.2}, "RPBE against HSE06": {"on_each_member's_sign": {"agree": 2, "disagree": 0}, "on_each_pair's_order": {"agree": 1, "disagree": 0}, "mean_difference": -0.08, "mean_absolute_difference_as_percent_of_the_mean_size": 2.7, "mean_absolute_difference_in_changes_between_members_as_percent_of_their_mean_size": 4.7}}}, {"quantity": "the reverse barrier, in eV", "methods_and_checks": ["Plane-wave PAW DFT, with waves that fade out about a cutoff of 510 eV and end at 561, the one k-point (¼, ¼, ¼) and 0.01 eV of Gaussian smearing. A learned potential proposed each route, and r²SCAN and HSE06 each relaxed its ends and its elastic band, unless a member's note says otherwise. The other hybrids are single points on HSE06's path, and the other functionals on r²SCAN's. Each member has its own lowest route, so the partner atoms can differ, as well as what the series changes. A route has a start and an end. Each is this route's own local minimum, with the reactants or the products side by side, and their lowest form can lie well under it. Against 10 measured activation energies of H₂'s reaction with dangling bonds and of the H's loss, with zero-point terms, HSE06 was 0.35 eV off on average (16% of their size). That missed our marks, but beat predicting no change between like cases. The others' mean misses were: HISS 0.36 eV (17%), r²SCAN 0.39 eV (18%). At the Si and Ge of a channel, its barriers counted from H₂ in the gas were on average 0.33 eV too low (21%), and its energies to free an H atom 0.48 eV too high (18%). Some of the measured barriers count from H₂ dissolved in the oxide, which could move that first error by 0.1 eV (6%) either way. Those are all in Si, SiGe, SiC or SiO₂, and no other material's, passivant's or step's energy was checked."], "members": [{"member": "one of the stack's own Hf–O bonds, at Hf6–O191, 2.1 Å into the amorphous HfO₂ from interface 1, amorphous HfO₂ under amorphous SiO₂", "HSE06": 0.3, "HISS": 0.34, "r²SCAN": 0.28, "r²SCAN+rVV10": 0.27, "RPBE": 0.29}, {"member": "one of the stack's own Si–O bonds, at Si134–O83, 1.3 Å into the amorphous SiO₂ from interface 1, amorphous HfO₂ under amorphous SiO₂", "note": "In r²SCAN another route's end, with the products placed otherwise, lies 1.14 eV under this one's, so the barrier from there is that much higher.", "HSE06": 1.03, "HISS": 1.08, "r²SCAN": 0.94, "r²SCAN+rVV10": 0.93, "RPBE": 1.0}], "agreement": {"margin": 0.05, "all methods": {"on_each_member's_sign": {"agree": 2, "disagree": 0}, "on_each_pair's_order": {"agree": 1, "disagree": 0}}, "HISS against HSE06": {"on_each_member's_sign": {"agree": 2, "disagree": 0}, "on_each_pair's_order": {"agree": 1, "disagree": 0}, "mean_difference": 0.045, "mean_absolute_difference_as_percent_of_the_mean_size": 6.8, "mean_absolute_difference_in_changes_between_members_as_percent_of_their_mean_size": 1.4}, "r²SCAN against HSE06": {"on_each_member's_sign": {"agree": 2, "disagree": 0}, "on_each_pair's_order": {"agree": 1, "disagree": 0}, "mean_difference": -0.055, "mean_absolute_difference_as_percent_of_the_mean_size": 8.3, "mean_absolute_difference_in_changes_between_members_as_percent_of_their_mean_size": 9.6}, "r²SCAN+rVV10 against HSE06": {"on_each_member's_sign": {"agree": 2, "disagree": 0}, "on_each_pair's_order": {"agree": 1, "disagree": 0}, "mean_difference": -0.065, "mean_absolute_difference_as_percent_of_the_mean_size": 9.8, "mean_absolute_difference_in_changes_between_members_as_percent_of_their_mean_size": 9.6}, "RPBE against HSE06": {"on_each_member's_sign": {"agree": 2, "disagree": 0}, "on_each_pair's_order": {"agree": 1, "disagree": 0}, "mean_difference": -0.02, "mean_absolute_difference_as_percent_of_the_mean_size": 3.0, "mean_absolute_difference_in_changes_between_members_as_percent_of_their_mean_size": 2.7}}}, {"quantity": "the reaction energy, in eV", "methods_and_checks": ["Plane-wave PAW DFT, with waves that fade out about a cutoff of 510 eV and end at 561, the one k-point (¼, ¼, ¼) and 0.01 eV of Gaussian smearing. A learned potential proposed each route, and r²SCAN and HSE06 each relaxed its ends and its elastic band, unless a member's note says otherwise. The other hybrids are single points on HSE06's path, and the other functionals on r²SCAN's. Each member has its own lowest route, so the partner atoms can differ, as well as what the series changes. A route has a start and an end. Each is this route's own local minimum, with the reactants or the products side by side, and their lowest form can lie well under it. Against 10 measured activation energies of H₂'s reaction with dangling bonds and of the H's loss, with zero-point terms, HSE06 was 0.35 eV off on average (16% of their size). That missed our marks, but beat predicting no change between like cases. The others' mean misses were: HISS 0.36 eV (17%), r²SCAN 0.39 eV (18%). At the Si and Ge of a channel, its barriers counted from H₂ in the gas were on average 0.33 eV too low (21%), and its energies to free an H atom 0.48 eV too high (18%). Some of the measured barriers count from H₂ dissolved in the oxide, which could move that first error by 0.1 eV (6%) either way. Those are all in Si, SiGe, SiC or SiO₂, and no other material's, passivant's or step's energy was checked."], "members": [{"member": "one of the stack's own Hf–O bonds, at Hf6–O191, 2.1 Å into the amorphous HfO₂ from interface 1, amorphous HfO₂ under amorphous SiO₂", "HSE06": 1.57, "HISS": 1.65, "r²SCAN": 1.65, "r²SCAN+rVV10": 1.65, "RPBE": 1.55}, {"member": "one of the stack's own Si–O bonds, at Si134–O83, 1.3 Å into the amorphous SiO₂ from interface 1, amorphous HfO₂ under amorphous SiO₂", "note": "In r²SCAN another route's end, with the products placed otherwise, lies 1.14 eV under this one's, so the barrier from there is that much higher.", "HSE06": 2.95, "HISS": 3.08, "r²SCAN": 3.02, "r²SCAN+rVV10": 3.0, "RPBE": 2.85}], "agreement": {"margin": 0.05, "all methods": {"on_each_member's_sign": {"agree": 2, "disagree": 0}, "on_each_pair's_order": {"agree": 1, "disagree": 0}}, "HISS against HSE06": {"on_each_member's_sign": {"agree": 2, "disagree": 0}, "on_each_pair's_order": {"agree": 1, "disagree": 0}, "mean_difference": 0.105, "mean_absolute_difference_as_percent_of_the_mean_size": 4.6, "mean_absolute_difference_in_changes_between_members_as_percent_of_their_mean_size": 3.6}, "r²SCAN against HSE06": {"on_each_member's_sign": {"agree": 2, "disagree": 0}, "on_each_pair's_order": {"agree": 1, "disagree": 0}, "mean_difference": 0.075, "mean_absolute_difference_as_percent_of_the_mean_size": 3.3, "mean_absolute_difference_in_changes_between_members_as_percent_of_their_mean_size": 0.7}, "r²SCAN+rVV10 against HSE06": {"on_each_member's_sign": {"agree": 2, "disagree": 0}, "on_each_pair's_order": {"agree": 1, "disagree": 0}, "mean_difference": 0.065, "mean_absolute_difference_as_percent_of_the_mean_size": 2.9, "mean_absolute_difference_in_changes_between_members_as_percent_of_their_mean_size": 2.2}, "RPBE against HSE06": {"on_each_member's_sign": {"agree": 2, "disagree": 0}, "on_each_pair's_order": {"agree": 1, "disagree": 0}, "mean_difference": -0.06, "mean_absolute_difference_as_percent_of_the_mean_size": 2.7, "mean_absolute_difference_in_changes_between_members_as_percent_of_their_mean_size": 5.8}}}, {"quantity": "the top's height over the separated reactants, with the site neutral, any molecule in the gas and any carrier at the band edge of amorphous HfO₂, in eV", "methods_and_checks": ["Plane-wave PAW DFT, with waves that fade out about a cutoff of 510 eV and end at 561, the one k-point (¼, ¼, ¼) and 0.01 eV of Gaussian smearing. A learned potential proposed each route, and r²SCAN and HSE06 each relaxed its ends and its elastic band, unless a member's note says otherwise. The other hybrids are single points on HSE06's path, and the other functionals on r²SCAN's. Each member has its own lowest route, so the partner atoms can differ, as well as what the series changes. A route has a start and an end. Each is this route's own local minimum, with the reactants or the products side by side, and their lowest form can lie well under it. Against 10 measured activation energies of H₂'s reaction with dangling bonds and of the H's loss, with zero-point terms, HSE06 was 0.35 eV off on average (16% of their size). That missed our marks, but beat predicting no change between like cases. The others' mean misses were: HISS 0.36 eV (17%), r²SCAN 0.39 eV (18%). At the Si and Ge of a channel, its barriers counted from H₂ in the gas were on average 0.33 eV too low (21%), and its energies to free an H atom 0.48 eV too high (18%). Some of the measured barriers count from H₂ dissolved in the oxide, which could move that first error by 0.1 eV (6%) either way. Those are all in Si, SiGe, SiC or SiO₂, and no other material's, passivant's or step's energy was checked."], "members": [{"member": "one of the stack's own Hf–O bonds, at Hf6–O191, 2.1 Å into the amorphous HfO₂ from interface 1, amorphous HfO₂ under amorphous SiO₂", "HSE06": 2.29, "HISS": 2.35, "r²SCAN": 2.25, "r²SCAN+rVV10": 2.11, "RPBE": 2.57}, {"member": "one of the stack's own Si–O bonds, at Si134–O83, 1.3 Å into the amorphous SiO₂ from interface 1, amorphous HfO₂ under amorphous SiO₂", "note": "In r²SCAN another route's end, with the products placed otherwise, lies 1.14 eV under this one's, so the barrier from there is that much higher.", "HSE06": 4.08, "HISS": 4.22, "r²SCAN": 3.96, "r²SCAN+rVV10": 3.81, "RPBE": 4.16}], "agreement": {"margin": 0.05, "all methods": {"on_each_member's_sign": {"agree": 2, "disagree": 0}, "on_each_pair's_order": {"agree": 1, "disagree": 0}}, "HISS against HSE06": {"on_each_member's_sign": {"agree": 2, "disagree": 0}, "on_each_pair's_order": {"agree": 1, "disagree": 0}, "mean_difference": 0.1, "mean_absolute_difference_as_percent_of_the_mean_size": 3.1, "mean_absolute_difference_in_changes_between_members_as_percent_of_their_mean_size": 4.5}, "r²SCAN against HSE06": {"on_each_member's_sign": {"agree": 2, "disagree": 0}, "on_each_pair's_order": {"agree": 1, "disagree": 0}, "mean_difference": -0.08, "mean_absolute_difference_as_percent_of_the_mean_size": 2.5, "mean_absolute_difference_in_changes_between_members_as_percent_of_their_mean_size": 4.5}, "r²SCAN+rVV10 against HSE06": {"on_each_member's_sign": {"agree": 2, "disagree": 0}, "on_each_pair's_order": {"agree": 1, "disagree": 0}, "mean_difference": -0.225, "mean_absolute_difference_as_percent_of_the_mean_size": 7.1, "mean_absolute_difference_in_changes_between_members_as_percent_of_their_mean_size": 5.0}, "RPBE against HSE06": {"on_each_member's_sign": {"agree": 2, "disagree": 0}, "on_each_pair's_order": {"agree": 1, "disagree": 0}, "mean_difference": 0.18, "mean_absolute_difference_as_percent_of_the_mean_size": 5.7, "mean_absolute_difference_in_changes_between_members_as_percent_of_their_mean_size": 11.2}}}]}